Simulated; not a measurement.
{"formula": "C22H12N2O2S", "space_group": "P-1", "property": "electric field gradients and quadrupole couplings", "method": {"name": "r²SCAN+rVV10", "program": "dft", "known_error": "In our tests on 74 crystals, 83 quadrupole couplings of various elements lay typically 10% from the measured ones, and within 25% four times in five, though small ones can be far off."}, "notes": ["The gradients are for atoms at rest. Vzz is the tensor's principal value of largest size. A coupling is the size of eQVzz/h, for the isotope's tabulated quadrupole moment Q (Stone, IAEA, INDC(NDS)-0833, 2021). A site's number counts its element's sites in the structure's order.", "Our tests had no ²H, and no ¹⁴N in a molecule. Where water or a CH₃, NH₃ or NH₄ group turns, a measured coupling is an average, and can be far smaller."], "caution": "The crystal's structure or ground state is in some doubt; see the notes after the results.", "values": {"sites": {"C1": {"Vzz_1e21_V_per_m2": 3.23, "asymmetry": 0.14}, "C2": {"Vzz_1e21_V_per_m2": 3.43, "asymmetry": 0.11}, "C3": {"Vzz_1e21_V_per_m2": 3.28, "asymmetry": 0.27}, "C4": {"Vzz_1e21_V_per_m2": 3.02, "asymmetry": 0.36}, "C5": {"Vzz_1e21_V_per_m2": 2.94, "asymmetry": 0.14}, "C6": {"Vzz_1e21_V_per_m2": 2.71, "asymmetry": 0.35}, "C7": {"Vzz_1e21_V_per_m2": 3.99, "asymmetry": 0.12}, "C8": {"Vzz_1e21_V_per_m2": 1.52, "asymmetry": 0.55}, "C9": {"Vzz_1e21_V_per_m2": 3.54, "asymmetry": 0.43}, "C10": {"Vzz_1e21_V_per_m2": 2.85, "asymmetry": 0.26}, "C11": {"Vzz_1e21_V_per_m2": 2.95, "asymmetry": 0.39}, "C12": {"Vzz_1e21_V_per_m2": 3.49, "asymmetry": 0.43}, "C13": {"Vzz_1e21_V_per_m2": 2.91, "asymmetry": 0.38}, "C14": {"Vzz_1e21_V_per_m2": 1.53, "asymmetry": 0.56}, "C15": {"Vzz_1e21_V_per_m2": 2.8, "asymmetry": 0.26}, "C16": {"Vzz_1e21_V_per_m2": 2.72, "asymmetry": 0.38}, "C17": {"Vzz_1e21_V_per_m2": 3.16, "asymmetry": 0.4}, "C18": {"Vzz_1e21_V_per_m2": 3.74, "asymmetry": 0.2}, "C19": {"Vzz_1e21_V_per_m2": 2.89, "asymmetry": 0.14}, "C20": {"Vzz_1e21_V_per_m2": 3.53, "asymmetry": 0.1}, "C21": {"Vzz_1e21_V_per_m2": 3.05, "asymmetry": 0.32}, "C22": {"Vzz_1e21_V_per_m2": 3.26, "asymmetry": 0.09}, "H1": {"Vzz_1e21_V_per_m2": 2.86, "asymmetry": 0.05, "isotope": "2H", "quadrupole_coupling_size_MHz": 0.198, "highest_NQR_line_MHz": 0.151}, "H2": {"Vzz_1e21_V_per_m2": 2.84, "asymmetry": 0.05, "isotope": "2H", "quadrupole_coupling_size_MHz": 0.196, "highest_NQR_line_MHz": 0.15}, "H3": {"Vzz_1e21_V_per_m2": 2.83, "asymmetry": 0.07, "isotope": "2H", "quadrupole_coupling_size_MHz": 0.195, "highest_NQR_line_MHz": 0.15}, "H4": {"Vzz_1e21_V_per_m2": 2.86, "asymmetry": 0.06, "isotope": "2H", "quadrupole_coupling_size_MHz": 0.197, "highest_NQR_line_MHz": 0.151}, "H5": {"Vzz_1e21_V_per_m2": 2.83, "asymmetry": 0.05, "isotope": "2H", "quadrupole_coupling_size_MHz": 0.195, "highest_NQR_line_MHz": 0.149}, "H6": {"Vzz_1e21_V_per_m2": 2.91, "asymmetry": 0.09, "isotope": "2H", "quadrupole_coupling_size_MHz": 0.201, "highest_NQR_line_MHz": 0.155}, "H7": {"Vzz_1e21_V_per_m2": 2.87, "asymmetry": 0.06, "isotope": "2H", "quadrupole_coupling_size_MHz": 0.198, "highest_NQR_line_MHz": 0.152}, "H8": {"Vzz_1e21_V_per_m2": 2.91, "asymmetry": 0.09, "isotope": "2H", "quadrupole_coupling_size_MHz": 0.201, "highest_NQR_line_MHz": 0.155}, "H9": {"Vzz_1e21_V_per_m2": 2.84, "asymmetry": 0.06, "isotope": "2H", "quadrupole_coupling_size_MHz": 0.196, "highest_NQR_line_MHz": 0.15}, "H10": {"Vzz_1e21_V_per_m2": 2.83, "asymmetry": 0.05, "isotope": "2H", "quadrupole_coupling_size_MHz": 0.196, "highest_NQR_line_MHz": 0.149}, "H11": {"Vzz_1e21_V_per_m2": 2.87, "asymmetry": 0.06, "isotope": "2H", "quadrupole_coupling_size_MHz": 0.198, "highest_NQR_line_MHz": 0.152}, "H12": {"Vzz_1e21_V_per_m2": 2.89, "asymmetry": 0.04, "isotope": "2H", "quadrupole_coupling_size_MHz": 0.2, "highest_NQR_line_MHz": 0.152}, "O1": {"Vzz_1e21_V_per_m2": 11.4, "asymmetry": 0.06, "isotope": "17O", "quadrupole_coupling_size_MHz": 7.04, "highest_NQR_line_MHz": 2.11}, "O2": {"Vzz_1e21_V_per_m2": 11.4, "asymmetry": 0.08, "isotope": "17O", "quadrupole_coupling_size_MHz": 7.07, "highest_NQR_line_MHz": 2.12}, "N1": {"Vzz_1e21_V_per_m2": -6.27, "asymmetry": 0.46, "Vzz_axis": "at 43° to its shortest bond (to C)", "isotope": "14N", "quadrupole_coupling_size_MHz": 3.1, "highest_NQR_line_MHz": 2.68}, "N2": {"Vzz_1e21_V_per_m2": -6.42, "asymmetry": 0.42, "Vzz_axis": "at 43° to its shortest bond (to C)", "isotope": "14N", "quadrupole_coupling_size_MHz": 3.17, "highest_NQR_line_MHz": 2.71}, "S": {"Vzz_1e21_V_per_m2": 5.47, "asymmetry": 0.14, "isotope": "33S", "quadrupole_coupling_size_MHz": 9.18, "highest_NQR_line_MHz": 4.6}}}, "structure": {"cell": {"a": 7.035, "b": 10.478, "c": 10.571, "alpha": 97.68, "beta": 93.02, "gamma": 98.95}, "sites": [["C", "2i", 0.1002, 0.3213, 0.467], ["C", "2i", 0.1152, 0.1925, 0.4836], ["C", "2i", 0.1239, 0.3594, 0.349], ["C", "2i", 0.1503, 0.1029, 0.3833], ["C", "2i", 0.1608, 0.2699, 0.2445], ["C", "2i", 0.1732, 0.1379, 0.2596], ["C", "2i", 0.1837, 0.3097, 0.1237], ["C", "2i", 0.2078, 0.0504, 0.1491], ["C", "2i", 0.2133, 0.9148, 0.1528], ["C", "2i", 0.2206, 0.2256, 0.0203], ["C", "2i", 0.2345, 0.0944, 0.0298], ["C", "2i", 0.2511, 0.8255, 0.0343], ["C", "2i", 0.2738, 0.0078, 0.9148], ["C", "2i", 0.2814, 0.8742, 0.9152], ["C", "2i", 0.3061, 0.0604, 0.8002], ["C", "2i", 0.3178, 0.7923, 0.8013], ["C", "2i", 0.3287, 0.658, 0.7939], ["C", "2i", 0.3392, 0.9837, 0.6906], ["C", "2i", 0.3449, 0.8499, 0.687], ["C", "2i", 0.3647, 0.5868, 0.6811], ["C", "2i", 0.3787, 0.7739, 0.5724], ["C", "2i", 0.3891, 0.6439, 0.5691], ["H", "2i", 0.0702, 0.3891, 0.5473], ["H", "2i", 0.0966, 0.1626, 0.5772], ["H", "2i", 0.1134, 0.4579, 0.3323], ["H", "2i", 0.1602, 0.0047, 0.3994], ["H", "2i", 0.1696, 0.4092, 0.1123], ["H", "2i", 0.236, 0.2633, 0.9306], ["H", "2i", 0.3081, 0.6099, 0.8772], ["H", "2i", 0.3069, 0.1628, 0.796], ["H", "2i", 0.3742, 0.4844, 0.6799], ["H", "2i", 0.3632, 0.0274, 0.604], ["H", "2i", 0.3952, 0.8198, 0.4867], ["H", "2i", 0.4141, 0.5864, 0.4804], ["O", "2i", 0.0225, 0.6182, 0.2117], ["O", "2i", 0.3711, 0.6675, 0.2734], ["N", "2i", 0.1858, 0.854, 0.2514], ["N", "2i", 0.2515, 0.7062, 0.0548], ["S", "2i", 0.2059, 0.6991, 0.206]], "relaxed_in": "r²SCAN+rVV10", "starting_structure": "a measured one from the Crystallography Open Database"}, "ground_state": {"method": "r²SCAN+rVV10", "program": "dft", "energy_above_hull_meV_per_atom": 243, "magnetic_order": "none"}, "notes_on_the_results": {"notes": ["By Löwdin's projections, N1's p orbital along the axis of Vzz holds 1.54 electrons, and the two across it 1.23 each on average; N2's p orbital along the axis of Vzz holds 1.54 electrons, and the two across it 1.22 each on average. These counts move charge from anions to cations, so they compare only between sites with like neighbours, and to about 0.03 electron. In our tests such counts followed large changes of a gradient, but not always those of about 10%.", "The remaining notes are on the crystal's structure and ground state.", "In our tests on crystals of molecules, so narrow a gap in r²SCAN+rVV10 was typically 25 to 40% narrower than HSE06's, which may itself be too narrow."]}, "run_times": {"this_property": ["r²SCAN+rVV10 single point with electric field gradients (78 atoms, 60 k-points): 80 s on 16 vCPUs (Intel Xeon).", "r²SCAN+rVV10 single point (78 atoms, 60 k-points): 57 s on 16 vCPUs (Intel Xeon).", "Together these used 37 vCPU-minutes."]}}